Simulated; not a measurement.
{"formula": "ThH2Po", "space_group": "Pmmn", "property": "refractive index and optical absorption", "method": {"name": "r²SCAN with spin–orbit coupling, by independent particles, with the shift that would give HSE06's gap without the coupling, and without excitons, local fields or phonons", "program": "dft", "known_error": "In our tests it missed 15 measured gaps of compounds of Tl, Pb or Bi by 0.4 eV on average, mostly too low, and eight refractive indices were 4% too high."}, "notes": ["Each transition is smeared by 0.1 eV, which limits how well an onset is placed.", "The remaining notes are on the crystal's structure and ground state.", "Nearly all the compounds of Po from which the hull is built are copies of like elements' compounds, so a missing competing phase is likelier than usual.", "The ground state's two gaps alone don't show whether spin–orbit coupling has inverted the bands.", "Without spin–orbit coupling, the gap in r²SCAN of a compound of Pb, Bi or Po can be far wider than the real one, as it is in PbTe and Bi₂Te₃.", "With spin–orbit coupling a gap in r²SCAN is usually too narrow, unless the bands are inverted, so it needn't be nearer the real one than the gap without."], "structure": {"origin_choice": 2, "cell": {"a": 4.036, "b": 6.242, "c": 5.592}, "sites": [["Th", "2a", 0.25, 0.25, 0.1254], ["H", "4e", 0.25, 0.5602, 0.8977], ["Po", "2b", 0.25, 0.75, 0.3807]], "relaxed_in": "r²SCAN", "starting_structure": "a guess, made by putting other elements into another crystal's structure, with its cell estimated from like compounds, by learned potentials and a fit to DFT's volumes"}, "values": {"refractive_index_at_long_wavelengths": 3.81, "electronic_permittivity": 14.5, "refractive_index_at_589_nm": 4.73, "refractive_index_at_589_nm_by_polarisation": {"along a": 4.5, "along b": 4.6, "along c": 5.13}, "birefringence_at_long_wavelengths": 0.468, "birefringence_at_589_nm": 0.632, "abbe_number": null, "onset_of_direct_absorption_at_1_per_μm_eV": 0.73, "onset_above_band_gap_eV": 0.26, "onset_of_direct_absorption_at_10_per_μm_eV": 1.81, "direct_absorption_at_589_nm_per_μm": 32, "efficiency_of_an_ideal_solar_cell_0.5_μm_thick_by_direct_absorption_percent": 10.3}, "ground_state": {"method": "r²SCAN", "program": "dft", "energy_above_hull_meV_per_atom": 0, "magnetic_order": "none"}, "notes_on_the_results": {"notes": ["Every transition is moved up by 0.06 eV, which without the coupling would make the least direct gap 0.85 eV, as in HSE06. The coupling narrows r²SCAN's least direct gap by 0.38 eV, to 0.41 eV, which the shift makes 0.47 eV. It narrows r²SCAN's band gap by 0.38 eV, and the same change turns the 0.85 eV in HSE06 into 0.47 eV.", "Some polarisation reaches 1 per μm at 0.62 eV, and at 1.38 eV all of them do, a spread of 0.75 eV. By axis, it is first reached at 0.99 eV along a, 0.62 eV along b and 1.38 eV along c. In between, the strongest absorption falls back to 1.6 per μm, at 1.20 eV.", "Up to 7 eV, the mean ε₂, smoothed by 0.1 eV, has a peak of 21 at 3.0 eV.", "Light of 589 nm lies above the direct gap, so the index there is the real part of a complex one, which we haven't tested and which can change fast with the wavelength. The mean index doesn't rise from 656 nm to 486, where it is 5.06 and 4.51, so it has no Abbe number.", "Sunlight (AM1.5G) offers 66.8 mA/cm² above the band gap of 0.47 eV, of which a film 500 nm thick on a mirror, with no reflection at its front, absorbs 52.9. With only the radiative loss of a perfect absorber with that gap, a film's efficiency would be 10.3%.", "Without the coupling, by the same functional and shift, absorption would reach 1 per μm at 1.49 eV, which is 0.64 eV above its band gap of 0.85 eV; the spread between polarisations would be 0.84 eV; at 589 nm the absorption would be 5.7 per μm and the index 4.89; a film's efficiency would be 19.4%."]}, "run_times": {"this_property": ["r²SCAN single point (8 atoms, 72 k-points): 6 s on 4 vCPUs (Intel Xeon).", "HSE06 single point with band energies (8 atoms, 128 k-points, bands at 2 k-points): 15 s on 16 vCPUs (AMD EPYC).", "r²SCAN+SOC single point with band energies (8 atoms, 120 k-points, with a search for the band edges over many further k-points): 31 s on 16 vCPUs (AMD EPYC).", "r²SCAN+SOC ground state and band symmetries (8 atoms, 144 k-points): 38 s on 16 vCPUs (Intel Xeon).", "r²SCAN+SOC single point with independent-particle optics (8 atoms, 350 k-points, 9,450-point k-mesh for the optics, 106 empty bands): 18 min on 32 vCPUs (AMD EPYC).", "r²SCAN single point with independent-particle optics (8 atoms, 350 k-points, 9,450-point k-mesh for the optics, 53 empty bands): 2.0 min on 16 vCPUs (AMD EPYC).", "r²SCAN single point with independent-particle optics (8 atoms, 240 k-points, 53 empty bands, k·p interpolation between the k-points): 3.3 min on 4 vCPUs (AMD EPYC).", "Together these used 11 vCPU-hours."]}}